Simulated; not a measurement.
{"formula": "PrCo8P5", "space_group": "Pmmn", "property": "orbital make-up of the electronic states", "method": {"name": "r²SCAN, with Löwdin's projections of the states", "program": "our DFT code", "known_error": "In our tests on 61 crystals, our DFT code and VASP agreed within 0.05 eV on a centre and 1 point on a share nine times in ten, but another choice of orbitals often changes a share by 10 to 60% of itself, and typically moves a centre by 0.1 eV, or by 0.3 for an early metal's d and 0.7 for a metal's p."}, "notes": ["Our DFT code projects the states on free atoms' orbitals, made orthogonal by Löwdin's method, and our own script averages over energy, so counts and shares are approximate.", "A shell's centre is the mean energy of the middle 80% of its filled states, over all its element's atoms, and its marks are the means around their 10% and 90% points. Its count includes its share of the bonds, so a formally empty shell has one too.", "Energies are from the Fermi level, and states are counted down to −12 eV, or −17 for Pr 5d and P 3p. A shell may have gaps between its marks, so its centre is a mean and needn't be a level. Weight in a distant band can pull a mark far out, and the centre too.", "Densities of states are of both spins, and are converged to about 5%, except beside narrow peaks and in dips. Those at the Fermi level are averaged over about 0.1 eV, so beside a steep edge they take in its tail.", "The rest of the states lies in shells that aren't named, such as most elements' outer s, or in no orbital, as between the atoms. Most metals' empty p shells aren't projected on, so their neighbours' counts and shares take in part of that weight.", "The d shell of Pr is wide enough to take in part of the neighbours' states, so its weight in the filled states and at the Fermi level can be too high.", "The remaining notes are on the crystal's structure and ground state.", "Pr is calculated as trivalent, with its 4f electrons held in the core, so their moment and levels are left out. Its PAW file is pslibrary's, regenerated with an added f projector that was set by agreement with VASP.", "r²SCAN puts the magnetic metals Cr, Fe and Co too low in energy beside many of their compounds, so one that has been made can seem unstable, most of all where that element is among its competing phases.", "r²SCAN can give a metal moments that are too large, or that the real one lacks, and can choose the wrong order."], "caution": "The crystal's structure or ground state is in some doubt; see the notes after the results.", "values": {"filled_shells": {"Pr 5d": {"electrons_per_atom": 2.4, "centre_eV": -3.42, "lower_mark_eV": null, "upper_mark_eV": -0.8}, "Co 3d": {"electrons_per_atom": 7.9, "centre_eV": -2.41, "lower_mark_eV": -5.0, "upper_mark_eV": -0.9}, "P 3p": {"electrons_per_atom": 3.7, "centre_eV": -5.59, "lower_mark_eV": -7.6, "upper_mark_eV": -2.7}}, "states_at_the_fermi_level_per_eV_per_atom": 0.42, "mean_states_per_eV_per_atom_in_ranges_from_the_fermi_level": {"−1.5 to 0 eV": 0.95, "−0.3 to 0 eV": 0.37, "0 to 0.3 eV": 0.53, "0 to 1.5 eV": 0.57}, "shares_at_the_fermi_level_percent": {"Co 3d": 80, "P 3p": 11, "Pr 5d": 4, "the rest": 5}, "states_at_the_fermi_level_per_eV_per_atom_of_its_element": {"Pr 5d": 0.26, "Co 3d": 0.59, "P 3p": 0.13}}, "structure": {"origin_choice": 2, "cell": {"a": 3.573, "b": 10.36, "c": 9.199}, "sites": [["Pr", "2a", 0.25, 0.25, 0.1767], ["Co", "2a", 0.25, 0.25, 0.845], ["Co", "2b", 0.25, 0.75, 0.5442], ["Co", "4e", 0.25, 0.0056, 0.8899], ["Co", "4e", 0.25, 0.0819, 0.4807], ["Co", "4e", 0.25, 0.6044, 0.3021], ["P", "2a", 0.25, 0.25, 0.6112], ["P", "4e", 0.25, 0.5596, 0.6609], ["P", "4e", 0.25, 0.631, 0.0665]], "relaxed_in": "r²SCAN", "starting_structure": "a calculated one from the Materials Project"}, "ground_state": {"method": "r²SCAN", "program": "our DFT code", "energy_above_hull_meV_per_atom": 15, "magnetic_order_without_4f_moments": "antiferromagnetic", "kind_of_order_is_decided_in_this_method": false}, "notes_on_the_results": {"notes": ["Part of Pr 5d lies far down, among the s bands, which pull its lower mark down to −9.7 eV, so that isn't given as a value.", "Within 1.5 eV of the Fermi level the density of states, per eV and atom and averaged over about 0.1 eV, is highest (1.61) at −1.35 eV. Within 1.5 eV of the Fermi level it is lowest (0.35) at −0.20 eV.", "The remaining notes are on the crystal's structure and ground state.", "The magnetic order is undecided, since the lowest states are too close to rank with confidence."]}, "run_times": {"this_property": ["Our DFT code, r²SCAN single point with density of states (56 atoms, 120 k-points, 504-point k-mesh for the density of states, spin-polarised): 24 min on 16 vCPUs (AMD EPYC)."]}}